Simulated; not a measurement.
{"formula": "CeS2", "space_group": "Pnma", "property": "lattice thermal conductivity", "of": {"temperature_K": 600}, "method": {"name": "the phonons' Boltzmann equation with three-phonon, four-phonon and isotope scattering but none by electrons or spins, and wave-like tunnelling between branches, on forces from r²SCAN", "program": "The DFT code, phono3py 4.13 and FourPhonon 1.3, with our own scripts for the force constants", "known_error": "In our test of r²SCAN near 300 K on 7 crystals with such strongly damped phonons, it was typically a factor of 1.4 from the measured value, and mostly too low. None of those was a metal or a magnet, or held hydrogen."}, "notes": ["The conductivity is a mean over directions, for the perfect lattice as it is at 0 K, whether or not that survives to this temperature.", "The force constants were fitted to the forces in 58 randomly displaced supercells, without the long-range forces of Born charges, which need a gap.", "The forces are those of the ferromagnetic state that was calculated, at 0 K. Heat that the spins carry is left out, and so is their scattering of phonons. That scattering would lower the lattice's part, above all where the spins are disordered.", "In r²SCAN the crystal has no gap, or one of under 0.1 eV. Heat that electrons carry, which is most of a good metal's, is left out, and so is their scattering of phonons. In our test, InAs, InSb and black phosphorus, whose calculated gaps are under 0.1 eV, came within 13% of their measured conductivities. Cu, TiC and θ-TaN came within 15% of the lattice's part in published calculations that have that scattering, but W was 4 times as high. Al was about 2 to 3.5 times as high as published even without it. TiN, HfN, TaC and NbC, which were checked for their high values, were 4 to 9 times as high as published lattice parts.", "The strongest bonds set the cubic forces' share, which says little of a loosely held atom.", "The carriers' medians are weighted by the heat that each mode carries, and that of the free path needn't be the product of the other two. These medians follow whichever modes still carry the heat, so more scattering can raise them.", "Branches are counted from the lowest at each wavevector.", "The phonons' mesh has 273 wavevectors, and a listed mode's share of the heat is that of all its equivalent wavevectors together. The modes nearest Γ also stand for the longer waves that the mesh misses, so their shares, and those of the lowest frequencies, depend on the mesh.", "Tunnelling between branches is in the conductivity, and is left out of the shares of the heat and of the medians.", "An element's sites are numbered in the order in which the structure lists them.", "The heat capacity and the diffusivity too are the vibrations' alone.", "The supercells' electrons are smeared by 0.2 eV, which weakens any anomaly that comes from the Fermi surface.", "Wavevectors q are in the reciprocal axes of the conventional cell.", "The remaining notes are on the crystal's structure and ground state.", "r²SCAN leaves the 4f electron of trivalent Ce at the Fermi level, which can make an insulator a metal. A partly filled 4f shell has several states in r²SCAN, and a calculation can end in one that is up to 0.1 eV per atom above the lowest.", "r²SCAN can give a metal moments that are too large, or that the real one lacks, and can choose the wrong order."], "caution": "Some of these results are doubtful; see the notes after them.", "structure": {"cell": {"a": 8.08, "b": 16.289, "c": 4.105}, "sites": [["Ce", "8d", 0.1292, 0.1115, 0.2198], ["S", "4c", 0.1018, 0.25, 0.6612], ["S", "4c", 0.3936, 0.25, 0.1458], ["S", "8d", 0.1252, 0.5671, 0.241]], "relaxed_in": "r²SCAN", "starting_structure": "a measured one from the Crystallography Open Database"}, "values": {"conductivity_W_per_m_K": 1.4, "conductivity_by_axis_W_per_m_K": {"a": 1.5, "b": 1.2, "c": 1.6}, "isotopically_pure_conductivity_W_per_m_K": 1.4, "conductivity_in_100_nm_grains_W_per_m_K": 1.2, "conductivity_by_axis_within_one_100_nm_grain_W_per_m_K": {"a": 1.3, "b": 1.0, "c": 1.4}, "frequency_below_which_heat_is_carried_in_100_nm_grains_cm-1": {"50%": 60, "90%": 133}, "percent_of_heat_by_the_lowest_three_branches_in_100_nm_grains": 43, "lattice_thermal_diffusivity_mm2_per_s": 0.8, "isochoric_heat_capacity_MJ_per_m3_K": 1.8, "heat_carriers": {"median_free_path_nm": 11, "median_speed_km_per_s": 2.5, "median_lifetime_ps": 4.1, "percent_of_heat_capacity_that_carries_half_the_heat": 1.1}, "frequency_below_which_heat_is_carried_cm-1": {"50%": 51, "90%": 126}, "percent_of_heat_by_frequency_cm-1": {"0 to 40": 34, "40 to 60": 24, "60 to 80": 15, "80 to 100": 9, "100 to 120": 6, "120 to 140": 5, "140 to 160": 2, "160 to 180": 1, "over 180": 4}, "percent_of_heat_by_branch": {"1": 16, "2": 19, "3": 13, "4": 6, "5": 11, "6": 3, "7 to 72": 31}, "modes_that_carry_the_most_heat": [{"branch": 3, "at": "q = (1/7, 0, 0)", "equivalent_wavevectors": 2, "frequency_cm-1": 29, "speed_km_per_s": 4.8, "lifetime_ps": 19, "percent_of_heat": 3.5}, {"branch": 3, "at": "q = (0, 0, 1/13)", "equivalent_wavevectors": 2, "frequency_cm-1": 29, "speed_km_per_s": 4.6, "lifetime_ps": 16, "percent_of_heat": 2.9}, {"branch": 5, "at": "q = (0, 1/3, 0)", "equivalent_wavevectors": 2, "frequency_cm-1": 36, "speed_km_per_s": 4.5, "lifetime_ps": 14, "percent_of_heat": 2.9}, {"branch": 5, "at": "q = (0, 1/3, 1/13)", "equivalent_wavevectors": 4, "frequency_cm-1": 44, "speed_km_per_s": 4.6, "lifetime_ps": 7.2, "percent_of_heat": 2.4}, {"branch": 2, "at": "q = (1/7, 0, 1/13)", "equivalent_wavevectors": 4, "frequency_cm-1": 23, "speed_km_per_s": 2.7, "lifetime_ps": 22, "percent_of_heat": 2.3}, {"branch": 1, "at": "q = (1/7, 1/3, 1/13)", "equivalent_wavevectors": 8, "frequency_cm-1": 29, "speed_km_per_s": 2.6, "lifetime_ps": 13, "percent_of_heat": 2.2}, {"branch": 5, "at": "q = (1/7, 1/3, 0)", "equivalent_wavevectors": 4, "frequency_cm-1": 44, "speed_km_per_s": 4.2, "lifetime_ps": 7.7, "percent_of_heat": 2.1}, {"branch": 2, "at": "q = (1/7, 1/3, 0)", "equivalent_wavevectors": 4, "frequency_cm-1": 28, "speed_km_per_s": 3.0, "lifetime_ps": 15, "percent_of_heat": 2.0}], "heat_capacity_weighted_anharmonic_linewidth_percent_of_frequency": 4.1, "cubic_forces_at_classical_thermal_displacements_percent_of_harmonic": 24, "four_phonon_percent_of_heat_carrying_phonons_scattering": 8, "tunnelling_percent_of_conductivity": 16}, "ground_state": {"method": "r²SCAN", "program": "dft", "energy_above_hull_meV_per_atom": 7, "magnetic_order": "ferromagnetic", "kind_of_order_is_decided_in_this_method": false}, "notes_on_the_results": {"notes": ["The conductivity would be 8% higher without four-phonon scattering, and unchanged in the relaxation-time approximation.", "Our own correction for the longest sound waves, which phono3py's mesh samples poorly, gives 11% of the conductivity.", "The grains' walls are taken to scatter every phonon. The conductivity in grains includes 0.23 W/(m K) of tunnelling, which was calculated again with the walls' scattering added to the modes' widths. The values by axis within one grain include tunnelling.", "Tunnelling isn't calculated again for the mean values without four-phonon scattering and with one isotope of each element, but is held at 0.23 W/(m K).", "By the fitted force constants, the lowest optical mode at Γ is 43 cm⁻¹, moving the atoms mostly along c, with 84% of its kinetic energy on Ce and 16% on S (15% on S3); and the lowest mode of the waves that double the cell, at q = (0, 1/2, 0), is 25 cm⁻¹, moving the atoms mostly along c, with 72% of its kinetic energy on Ce and 28% on S (15% on S3). Under 40 cm⁻¹ the fit can be off by tens of cm⁻¹, and can hide a weak instability. A mode can be low because its atoms are heavy, so these shares needn't show which atom is held most loosely.", "At 600 K its phonons are strongly damped. Heat then also shifts their frequencies, which is left out, and can change the value by a third or more.", "The fitted force constants give no imaginary phonon.", "Its stability wasn't tested further by a spectrum from frozen waves.", "The remaining notes are on the crystal's structure and ground state.", "The crystal's relaxation moved far from the starting structure.", "The magnetic order is undecided, since the lowest states are too close to rank with confidence.", "The ground state's bands, in r²SCAN, touch or overlap only slightly, and that functional can close a real gap."]}, "run_times": {"this_property": ["Drawing of randomly displaced supercells: 2 s on 4 vCPUs (AMD EPYC).", "r²SCAN single point, 61 runs (spin-polarised): from 4.2 min (72 atoms, 12 k-points) to 27 min (120 atoms, 12 k-points) on 16 vCPUs (AMD EPYC), summing to 14 h.", "r²SCAN single point (120 atoms, 18 k-points, spin-polarised): 16 min on 32 vCPUs (AMD EPYC).", "phono3py and FourPhonon, phonon Boltzmann transport with three-phonon scattering and randomly sampled four-phonon processes, after a fit of force constants to given forces (24 atoms, 273 three-phonon q-points): 7.2 min on 16 vCPUs (AMD EPYC).", "Together these used 233 vCPU-hours."]}}